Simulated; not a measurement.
{"formula": "Cu3(AsO4)2", "space_group": "P2_1/c", "property": "relaxed structure and formation energy", "method": {"name": "r²SCAN", "program": "dft", "known_error": "On oxides and halides in our tests, it missed measured formation enthalpies by 0.07 eV per atom and volumes by 1% on average. Its competing phases and elements may have used any of our builds. Put on one zero, their energies agreed within 0.13 meV per atom in nine of ten, but about one magnetic run in fifty ended in another state."}, "notes": ["A learned potential took the relaxation's first steps, and DFT finished it. No distortion of lower symmetry was looked for, except any that an order of spins or orbitals brings, so the crystal may be unstable against one.", "The hull is built from a list of measured and predicted phases of these elements, in the same method. Most of those were relaxed by a learned potential and then loosely by DFT, which in a few left the potential's cell as it was.", "In our tests the cohesive energies of 22 transition metals missed by 0.4 eV per atom on average, and a compound carries its elements' errors in proportion.", "A label such as Cu1 counts that element's sites, in the structure's order.", "The formation energy is relative to fcc Cu, black As (not its usual form) and O₂ molecules.", "A real form can lie above another if it is made at high pressure or temperature. DFT can also misrank two forms, as r²SCAN puts rutile above anatase, and hcp Co above bcc.", "Its gap is called direct or indirect in the zone of the magnetic cell, which is twice as large as the crystal's primitive cell and folds its bands.", "r²SCAN can choose the wrong magnetic order, or give one to a crystal that really has none."], "caution": "Some of these results are doubtful; see the notes after them.", "structure": {"cell": {"a": 6.303, "b": 8.654, "c": 11.357, "beta": 92.48}, "sites": [["Cu", "4e", 0.0921, 0.1906, 0.0684], ["Cu", "4e", 0.2416, 0.6609, 0.6326], ["Cu", "4e", 0.3825, 0.0271, 0.6221], ["As", "4e", 0.1037, 0.063, 0.3485], ["As", "4e", 0.4163, 0.6168, 0.3685], ["O", "4e", 0.0416, 0.2451, 0.3949], ["O", "4e", 0.0854, 0.0667, 0.6187], ["O", "4e", 0.1297, 0.0524, 0.2007], ["O", "4e", 0.2039, 0.6361, 0.4551], ["O", "4e", 0.3291, 0.5023, 0.9161], ["O", "4e", 0.3436, 0.657, 0.2247], ["O", "4e", 0.3931, 0.2437, 0.0824], ["O", "4e", 0.484, 0.0701, 0.8688]], "relaxed_in": "r²SCAN", "before_relaxation": {"source": "a measured one from the Crystallography Open Database", "space_group": "P2_1/c", "cell": {"a": 6.327, "b": 8.642, "c": 11.313, "beta": 92.04}, "sites": [["Cu", "4e", 0.0918, 0.19, 0.0684], ["Cu", "4e", 0.2415, 0.6642, 0.6323], ["Cu", "4e", 0.3839, 0.0311, 0.6223], ["As", "4e", 0.104, 0.0602, 0.3493], ["As", "4e", 0.4143, 0.6134, 0.3679], ["O", "4e", 0.0324, 0.2406, 0.3937], ["O", "4e", 0.0853, 0.0731, 0.621], ["O", "4e", 0.1313, 0.0528, 0.2014], ["O", "4e", 0.2082, 0.6309, 0.4568], ["O", "4e", 0.3299, 0.5046, 0.9164], ["O", "4e", 0.3379, 0.6541, 0.2284], ["O", "4e", 0.3938, 0.2381, 0.0812], ["O", "4e", 0.4809, 0.0705, 0.86]]}}, "values": {"formation_energy_eV_per_atom": -1.072, "energy_above_hull_meV_per_atom": 6, "cohesive_energy_eV_per_atom": 4.16, "band_gap_eV": 1.08, "gap_is_direct": true, "least_direct_gap_eV": 1.08, "density_g_per_cm3": 5.03, "volume_Å3_per_atom": 11.9, "magnetic_order": "antiferromagnetic", "kind_of_order_is_decided_in_this_method": true, "net_moment_μB_per_formula_unit": 0.0, "dimensions_of_bonding": 3, "is_polar": false, "nearest_neighbours_Å": {"As–O": 1.67, "Cu–O": 1.9}, "neighbours": {"Cu1 and Cu2": "5 O at 1.90 to 2.18 Å", "Cu3": "5 O (4 at 1.90 to 2.04 and 1 at 2.36 Å) [1 more O at 2.87 Å]", "As1 and As2": "4 O at 1.67 to 1.71 Å [AsO₄ tetrahedron, angles 105 to 117°]", "O1, O3, O4, O6 and O7": "1 As at 1.70 to 1.71 Å and 2 Cu at 1.93 to 2.13 Å", "O2 and O5": "1 As at 1.68 to 1.69 Å and 2 Cu (1 at 1.90 and 1 at 2.18 to 2.36 Å)", "O8": "1 As at 1.67 Å and 1 Cu at 1.90 Å (As–O–Cu 129°)"}, "shortest_distances_of_other_pairs_Å": {"Cu–Cu": 3.05}, "lowest_mixture_of_other_formulas": [{"formula": "Cu4O(AsO4)2", "space_group": "Pnma", "share_of_atoms": 0.577, "formation_energy_eV_per_atom": -1.023, "structure_is_from": "the Materials Project"}, {"formula": "Cu2As2O7", "space_group": "C2/c", "share_of_atoms": 0.423, "formation_energy_eV_per_atom": -1.108, "structure_is_from": "the Materials Project"}], "energy_above_that_mixture_meV_per_atom": -13}, "measured": ["Measured at an unlisted temperature: a = 6.327 Å, b = 8.642 Å, c = 11.313 Å and β = 92.04° (Poulsen and Calvo, Canadian Journal of Chemistry, 1968; COD 9013462). The relaxed volume is 0.1% larger. In the measured cell, the relaxed fractional coordinates put every atom within 0.11 Å of its measured place.", "Measured on Cu3(AsO4)2 (lammerite, P21/c): density 5.18 g/cm³.", "Measured on Cu3(AsO4)2 (synthetic monoclinic P21/c): density 5.032 g/cm³ (X-ray density from cell).", "Measured: volume 11.89 Å³/atom (diffraction)."], "notes_on_the_results": {"notes": ["Through their 5 O, Cu1 and Cu3 each share edges with 2 Cu, and corners with 1 Cu (Cu–O–Cu 107 to 112°) and 5 As. Through its 5 O, Cu2 shares an edge with 1 Cu, and corners with 2 Cu (Cu–O–Cu 107 to 112°) and 5 As. Through its 4 O, As1 shares corners with 8 Cu. Through its 4 O, As2 shares corners with 7 Cu.", "The crystal lies 6 meV per atom above another structure of this formula, one from the Materials Project in space group P-1. That structure has a formation energy of −1.077 eV per atom and 11.8 Å³ per atom, and is listed with 13 atoms in its primitive cell. On its own mesh of k-points, that structure's gap is 1.4 eV in r²SCAN (a full calculation may find another magnetic order, and a gap that differs by about 1 eV). The Materials Project or the COD lists a sample in that space group.", "The relaxed crystal is itself among the listed phases, one from the Materials Project, and the Materials Project or the COD lists a sample in its space group.", "Without a U, the gap in r²SCAN of a compound with moments on an open d shell can be several times too narrow."]}, "run_times": {"relaxation_and_ground_state": ["The learned potential PET-MAD, first guess at the structure, which DFT may not use (52 atoms): 24 s on 4 vCPUs (AMD EPYC).", "r²SCAN single point, 84 runs: from 12 s (52 atoms, 24 k-points, light settings) to 89 s (52 atoms, 60 k-points, spin-polarised) on 16 vCPUs, summing to 46 min.", "r²SCAN relaxation, 5 runs (spin-polarised): from 36 s (52 atoms, 36 k-points, 2 steps) to 73 s (104 atoms, 12 k-points, 7 steps) on 16 vCPUs (AMD EPYC), summing to 4.5 min.", "r²SCAN single point with band energies, 2 runs (104 atoms, 30 k-points, spin-polarised): 1.9 min (bands at 21 k-points) and 3.1 min (bands at 34 k-points) on 16 vCPUs (AMD EPYC).", "Together these used 15 vCPU-hours."]}}